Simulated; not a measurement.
{"formula": "KTl2Cu2F7", "space_group": "I4/mmm", "property": "magnetic ground state among collinear orders", "method": {"name": "r²SCAN+U (U = 3 eV on Cu)", "program": "dft", "known_error": "It can choose the wrong order, or give one to a crystal that really has none, and on three antiferromagnets of divalent Cu in our tests, r²SCAN with a U made the strongest coupling 1.3 to 1.9 times the measured one. Its competing phases and elements may have used any of our builds. Put on one zero, their energies agreed within 0.13 meV per atom in nine of ten, but about one magnetic run in fifty ended in another state."}, "notes": ["The moments are spins alone, and a site's is that within a sphere whose radius is about 0.4 of its atom's shortest bond.", "A label such as F2 counts that element's sites, in the structure's order.", "The values with spin–orbit coupling rest on a further run, with no atom moved and the spins started along c. All the others leave it out.", "In our tests on five chlorides and bromides, the gap in r²SCAN with a U was up to 1.5 eV too narrow. We have tested no fluoride, whose gap may be several eV too narrow.", "Where Cu is beyond divalent, the gap and the moments can be false: r²SCAN with a U gave both to LaCuO₃, whose films are paramagnetic metals (Wang et al., arXiv:2504.07369, 2025)."], "caution": "Some of these results are doubtful; see the notes after them.", "structure": {"cell": {"a": 4.162, "c": 21.214}, "sites": [["K", "2a", 0, 0, 0], ["Tl", "4e", 0, 0, 0.1806], ["Cu", "4e", 0, 0, 0.4094], ["F", "2b", 0, 0, 0.5], ["F", "4e", 0, 0, 0.3209], ["F", "8g", 0, 0.5, 0.0892]], "relaxed_in": "r²SCAN+U (U = 3 eV on Cu)", "starting_structure": "a calculated one from the Alexandria database"}, "values": {"magnetic_order": "antiferromagnetic", "kind_of_order_is_decided_in_this_method": true, "net_moment_μB_per_formula_unit": 0.0, "site_moments_μB": {"Cu": [0.79, -0.79], "F2": [0.06, -0.06]}, "with_spin_orbit": {"sizes_of_spin_moments_μB": {"Cu": 0.79}}, "without_it_on_the_same_k_points": {"sizes_of_spin_moments_μB": {"Cu": 0.79}}, "list_of_orders": [{"order": "the ground state's order (spins opposed in all of the Cu–Cu pairs at 3.86 Å, all at 4.16 Å and half at 7.37 Å)", "energy_meV_per_magnetic_atom": -23}, {"order": "spins opposed in all of the Cu–Cu pairs at 3.86 Å, half at 4.16 Å and half at 7.37 Å", "energy_meV_per_magnetic_atom": -23}, {"order": "spins opposed in all of the Cu–Cu pairs at 3.86 Å, none at 4.16 Å and none at 7.37 Å", "energy_meV_per_magnetic_atom": -19.7}, {"order": "spins opposed in all of the Cu–Cu pairs at 3.86 Å, none at 4.16 Å and all at 7.37 Å", "energy_meV_per_magnetic_atom": -19.7}, {"order": "parallel spins", "energy_meV_per_magnetic_atom": 0}]}, "ground_state": {"method": "r²SCAN+U", "program": "dft", "energy_above_hull_meV_per_atom": 15}, "notes_on_the_results": {"notes": ["By their coarse meshes of k-points, the list's energies can be several meV off.", "Spins are opposed in all of the Cu–Cu pairs at 3.85 Å and in all at 4.16 Å. The pairs that F bridges at over 140° are Cu–F–Cu at 3.85 Å (180°) and 4.16 Å (178°), all opposed.", "This is the lowest state found from nine collinear starts. The list's distances and energies, per Cu, are from rougher runs with fewer k-points, on the structure relaxed from parallel spins. With the two compared states relaxed and with the full k-points, this state lies 24 meV per Cu below parallel spins. The list leaves out further states, from −4.7 up.", "The electrons with a U may settle in several states, and this is the lowest that a search found in this cell."]}}